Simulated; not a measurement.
{"formula": "Cu2NiAl", "space_group": "P4/mmm", "property": "Bader charges", "method": {"name": "r²SCAN, with Bader's analysis of the density", "program": "our DFT code", "known_error": "In our tests on over 100 crystals, our DFT code's and VASP's mean charges of an element differed by 0.01 e in the median, and by about 0.3 e at most, in perchlorates, where our DFT code's match a calculation with all the electrons."}, "notes": ["A Bader charge is not an oxidation state: in a salt it's usually smaller, and in an alloy it also counts how the atoms share the space.", "Our own script averages the atoms' charges, and gives any maximum of the density on a bond between two like atoms of a non-metal or metalloid to those atoms.", "Electrons between the atoms, as in an electride, count as an atom's unless the density has a maximum there."], "structure": {"cell": {"a": 3.531, "c": 3.728}, "sites": [["Cu", "2e", 0, 0.5, 0.5], ["Ni", "1a", 0, 0, 0], ["Al", "1c", 0.5, 0.5, 0]], "relaxed_in": "r²SCAN", "starting_structure": "a calculated one from the Alexandria database"}, "values": {"mean_charges_e": {"Cu": -0.48, "Ni": -0.83, "Al": 1.78}, "mean_basin_volumes_Å3": {"Cu": 13.0, "Ni": 14.2, "Al": 6.3}}, "ground_state": {"method": "r²SCAN", "program": "our DFT code", "energy_above_hull_meV_per_atom": 52, "magnetic_order": "none"}, "run_times": {"this_property": ["Our DFT code, r²SCAN single point with Bader charges (4 atoms, 4,394 k-points): 22 s on 4 vCPUs (AMD EPYC)."]}}